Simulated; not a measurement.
{"step": "CHNH* → CH* + NH*", "covered_by": "Al(CH3)*, 5 in the cell, or 5.3 a nm²", "face": "NiAl(110)", "about": "Part of a network of reactions for the thermal atomic layer deposition of NiAl on itself. The slab was cut from the crystal at rev-vdW-DF2's lattice (a = 2.881 Å), and is 6.2 Å thick, with its lowest 50% of atoms held and Al and Ni outermost. In rev-vdW-DF2 it had the lowest surface energy of 8 endings of 5 low-index faces that aren't polar, each in its smallest cell, at chemical potentials midway between those of the film's equilibria with its two neighbouring solids. In rev-vdW-DF2's tests of this slab with Cl, CO and an adatom, a finer k-mesh than the energies' moved an energy of adsorption by up to 0.02 eV (1.2%), a wider cell (where the site was the same) by 0.01 eV (1.1%), and more held layers by 0.04 eV (2.9%), where the percentages are of those energies' mean size.", "method": "Plane-wave PAW DFT in our DFT code. rev-vdW-DF2 made the structures and vibrations, from starts that learned potentials proposed, and r²SCAN+rVV10, optB88-vdW and RPBE are single points on those structures. optB88-vdW is close kin to rev-vdW-DF2, so their agreement shows little. RPBE has no dispersion, so it binds large fragments too weakly, to the slab and to each other. A star marks what is adsorbed. Energies are electronic, with no zero-point energy unless they say so. PET-MAD ran with D3 dispersion. The slab is Al32Ni32, with its lowest 32 atoms held, in a cell of 0.94 nm² by 22.5 Å, with a dipole correction. Its k-mesh is 2×2 shifted for structures and 3×3 for energies, which are extrapolated from a Gaussian smearing of 0.2 eV. Each energy had a search for lower electronic states. rev-vdW-DF2's also tested for a magnet, and the other methods have spin only where it found one. In a bond or a structure the slab's atoms are marked (s) and the layer's (l), and z is from the slab's highest atom under the layer alone. Atoms count as bonded within 1.22 times the sum of their covalent radii plus 0.1 Å, and hollows of different stacking aren't told apart. Wavenumbers are with the slab held still, so by the reduced mass the stretch of a bond to one of its atoms is too low, by up to about half where that atom is much the lighter. The layer is held still too, so the stretch of a heavy atom's bond to one of its light atoms can be several times too low. The layer's copies are spectators, and whatever the equation names is added to them. Every structure has that same count, which stay whole on the slab but are arranged anew, and its energy is taken against the layer alone, as its own search arranged it, which needn't be the lowest way. What is added can squeeze the spectators into the rest of a small cell, which can cost more than on a wide face at this coverage. Only a metal atom that is added, bare or in a complex, may bond to spectators, and not if one of its ligands is their like. Any other bond to one counts as another species, and so as another step. Whether such a layer would form, or last at a process's temperature, isn't tested here. Each reactant and product is at its lowest found, in a cell of its own with the whole layer.", "the_layer_alone_in_rev-vdW-DF2": {"copies_by_their_bonds": {"Al to 2 Al and 2 Ni": 5}, "contacts_of_bonding_length_between_copies": {"Al–Al": 2}}, "search": "The learned potential PET-MAD began 18 scans and 40 guesses with the bonds half made, tried tops in 112 further arrangements of the spectators, and refined the lowest. DFT tried 1 of its lowest paths, and a lower one may exist. Moves between sites, of the spectators too, are taken to be faster than the step.", "known_errors": ["Against 15 barriers of small molecules on Ru, Rh, Ir and NiAl, derived from measurements (three are those of functionals that match molecular beams, one of them RPBE), the mean absolute error was 0.41 eV (46% of the mean size) in rev-vdW-DF2, 0.50 (55%) in r²SCAN+rVV10, 0.35 (39%) in optB88-vdW and 0.16 (18%) in RPBE. On average rev-vdW-DF2 put the 7 from the gas 0.56 eV (77%) too low, the 5 splittings on the surface 0.29 eV (31%) too low and the 3 recombinations 0.28 eV (22%) too high. In rev-vdW-DF2, 29 differences between them of over 0.2 eV (0.87 on average) were 58% off, and 86% had the right sign. So rev-vdW-DF2 missed our pass mark (0.2 eV and 25%, with differences under 50% off and 85% right in sign). RPBE met it. Trends between faces are barely tested. No measured case had a halogen, a precursor or a large ligand, or was on Mo or a silicide.", "That check is of clean faces. Among spectators only two values were checked, water's binding among O on Ru and CO's barrier to burning among O on Rh (with 0.44 of a layer, against the measured 0.5), and the mean absolute error was 0.18 eV (20% of the mean size) in rev-vdW-DF2, 0.33 (37%) in r²SCAN+rVV10, 0.18 (21%) in optB88-vdW and 0.27 (30%) in RPBE. These are too few for a pass.", "A lower arrangement may exist. A fragment that is no step's reactant has seldom had such a start.", "Of 161 random states and tops on covered faces, a search twice as long from another seed found one lower by over 0.1 eV for 29 (18%), by 1.12 eV at most, and only a higher one for 25. It found one for 1 of the 2 that had none.", "In 14 random cases with no spin in the narrower cells, VASP's r²SCAN+rVV10 gave the saddles' heights over their two ends within 0.008 eV of this program's on average (1.0% of their mean size), and 0.04 eV at worst."], "outcome": "The top is a saddle that was converged on DFT's forces, with a negative curvature along its mode. DFT relaxations from its two sides gave the structures before and after it. Those could stop at 0.05 eV/Å, so either may be a shelf and no true minimum.", "top_above_the_reactants_eV": {"covered": {"rev-vdW-DF2": 1.27, "r²SCAN+rVV10": 1.37, "optB88-vdW": 1.24, "RPBE": 1.35, "range": "0.13 eV, 10% of their mean size (0.13 eV without RPBE)"}, "clean": {"rev-vdW-DF2": 0.88, "r²SCAN+rVV10": 0.91, "optB88-vdW": 0.86, "RPBE": 0.93}}, "top_above_the_products_eV": {"covered": {"rev-vdW-DF2": 1.3, "r²SCAN+rVV10": 1.4, "optB88-vdW": 1.34, "RPBE": 1.32, "range": "0.10 eV, 7% of their mean size (0.10 eV without RPBE)"}, "clean": {"rev-vdW-DF2": 1.23, "r²SCAN+rVV10": 1.29, "optB88-vdW": 1.31, "RPBE": 1.24}}, "reaction_energy_eV": {"covered": {"rev-vdW-DF2": -0.03, "r²SCAN+rVV10": -0.03, "optB88-vdW": -0.1, "RPBE": 0.03, "range": "0.13 eV, of values near zero (0.07 eV without RPBE)", "signs": "too near zero to tell"}, "clean": {"rev-vdW-DF2": -0.35, "r²SCAN+rVV10": -0.37, "optB88-vdW": -0.45, "RPBE": -0.32}}, "rise_of_the_top_from_the_clean_face_eV": {"rev-vdW-DF2": 0.45, "r²SCAN+rVV10": 0.53, "optB88-vdW": 0.44, "RPBE": 0.6, "range": "0.16 eV, 32% of their mean size (0.09 eV without RPBE)", "signs": "agree"}, "rates": {"about": "By transition-state theory, at kT/h over the highest in free energy of the top and the two sides, with no tunnelling, diffusion or count of equivalent paths. Where two fragments meet, a constant is per site, and is to be multiplied by both coverages. The adsorbate's atoms vibrate harmonically on a rigid slab, with imaginary modes and those under 50 cm⁻¹ raised to that, which understates the entropy of what is loosely bound. They leave out the layer's own vibrations and the entropy of its arrangements.", "°C": [200, 300, 400], "forward": {"rev-vdW-DF2_zero_point_change_to_the_top_eV": -0.08, "rev-vdW-DF2_prefactor_over_the_top_at_300_°C_per_s": "8.2e+12", "log10_rate_constant_per_s": {"rev-vdW-DF2": [0.2, 2.5, 4.1], "r²SCAN+rVV10": [-0.9, 1.6, 3.3], "optB88-vdW": [0.5, 2.7, 4.3], "RPBE": [-0.7, 1.8, 3.5], "range": [1.4, 1.1, 1.0], "range_without_RPBE": [1.4, 1.1, 1.0]}}, "backward": {"rev-vdW-DF2_zero_point_change_to_the_top_eV": -0.01, "rev-vdW-DF2_prefactor_over_the_top_at_300_°C_per_s": "8.3e+12", "log10_rate_constant_per_s": {"rev-vdW-DF2": [-0.8, 1.6, 3.3], "r²SCAN+rVV10": [-1.9, 0.7, 2.6], "optB88-vdW": [-1.3, 1.2, 3.0], "RPBE": [-1.1, 1.4, 3.1], "range": [1.1, 0.9, 0.7], "range_without_RPBE": [1.1, 0.9, 0.7]}}}, "in_rev-vdW-DF2": {"apart": {"CHNH*": "C to 1 Al and 2 Ni; N to 1 Al and 1 Ni", "CH*": "C to 2 Al and 2 Ni", "NH*": "N to 2 Al and 2 Ni"}, "along_the_path": {"before": {"eV_against_the_top_on_the_structures_mesh": -1.14, "parting_C1–N3_Å": 1.39, "bonded": "C to 1 Al and 2 Ni; N to 1 Al and 1 Ni"}, "top": {"eV_against_the_top_on_the_structures_mesh": 0.0, "parting_C1–N3_Å": 1.91, "bonded": "C to 2 Al and 2 Ni; N to 2 Al and 1 Ni"}, "after": {"eV_against_the_top_on_the_structures_mesh": -0.61, "parting_C1–N3_Å": 2.68, "bonded": "C to 1 Al and 2 Ni; N to 2 Al and 1 Ni"}}, "at_the_top": {"bonds_to_the_slab_Å": {"C1–Ni(s)": [1.94, 1.98], "C1–Al(s)": [2.11, 2.52], "N3–Al(s)": [1.9, 2.16], "N3–Ni(s)": [1.94]}, "own_bonds_Å": {"C1–H2": 1.1, "N3–H4": 1.02}, "bader_charge_e": -1.89, "bader_charges_e": {"C1": -0.81, "H2": 0.02, "N3": -1.46, "H4": 0.36}, "work_function_eV": {"the_layer_alone": 4.17, "with_it": 4.0}, "wavenumbers_cm-1": "485i 261 419 457 465 477 736 782 862 1034 2971 3375", "to_the_nearest_spectators_Å": ["C1–Al(l) 2.99", "N3–Al(l) 3.37", "N3–Al(l) 3.50"], "structure_Å": "C1 0.00 0.00 1.00; H2 0.15 -0.11 2.08; N3 -1.90 -0.13 1.13; H4 -2.00 -0.27 2.14; Al(s) -1.84 1.35 -0.07; Al(s) 1.44 -1.03 -0.14; Ni(s) 0.62 1.44 -0.14; Ni(s) -0.98 -1.34 -0.09; Al(s) -3.46 -1.05 -0.04; Al(l) 1.45 2.49 1.78; Al(l) -3.56 2.75 1.70; Al(l) -5.32 0.26 1.80"}}, "doubts": ["Some of these results are doubtful; see the notes after them."], "notes_on_the_results": {"doubts": ["In rev-vdW-DF2 1 of 5 starts of NH* didn't stay as they were. The lowest of those bonded to a spectator, or changed or pushed off one, 0.46 eV below the given state, which may be short-lived."]}, "run_times": ["a search for a fragment's layers with the learned potential PET-MAD (119 atoms): 1,716 s on 16 vCPUs (AMD EPYC).", "anneals by molecular dynamics, and relaxations with a learned potential, and not DFT (89 atoms): 105 s on one shared H100.", "relaxations with a learned potential, and not DFT (89 atoms): 1 s on one shared H100.", "rev-vdW-DF2 relaxation of a slab in our DFT code, 5 runs (89 atoms): 100 to 147 s each on 16 vCPUs (AMD EPYC, Intel Xeon).", "rev-vdW-DF2 single point on a slab in our DFT code, with a search for lower electronic states, 4 runs (89 to 93 atoms): 101 to 406 s each on 16 vCPUs (AMD EPYC, Intel Xeon).", "a search for a fragment's poses with the learned potential PET-MAD (68 atoms): 92 s on 16 vCPUs (AMD EPYC).", "a search for a step's saddles with the learned potential PET-MAD, 2 runs (68 to 93 atoms): 727 to 1,159 s each on 16 vCPUs (AMD EPYC).", "a search for a fragment's poses among spectators with the learned potential PET-MAD (93 atoms): 657 s on 16 vCPUs (Intel Xeon).", "rev-vdW-DF2 search for a saddle and its ends in our DFT code, with the learned potential PET-MAD choosing the steps (93 atoms): 432 s on 16 vCPUs (Intel Xeon).", "r²SCAN+rVV10 single point on a slab in our DFT code, with a search for lower electronic states, 2 runs (89 to 93 atoms): 133 to 343 s each on 16 vCPUs (AMD EPYC, Intel Xeon).", "optB88-vdW single point on a slab in our DFT code, with a search for lower electronic states, 2 runs (89 to 93 atoms): 39 to 43 s each on 16 vCPUs (AMD EPYC, Intel Xeon).", "RPBE single point on a slab in our DFT code, with a search for lower electronic states, 2 runs (89 to 93 atoms): 24 to 54 s each on 16 vCPUs (AMD EPYC, Intel Xeon).", "rev-vdW-DF2 force constants of an adsorbate by finite differences in our DFT code (93 atoms): 527 s on 16 vCPUs (Intel Xeon)."]}